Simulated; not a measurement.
{"film": "amorphous Si₂N₂O", "guest": "Sn", "charge": "0", "method": "Plane-wave PAW DFT in our DFT code, at Γ, in fixed periodic cells with one added atom of the guest. Many starts were proposed by a learned potential, and r²SCAN found every structure here, with a cutoff of 330 eV, coarse grids and a held total spin. Energies are single points at those structures, with a free spin and the program's search for lower electronic states, in r²SCAN, r²SCAN+rVV10 and PBEsol at 570 eV, and in HSE06 and DD-PBE0 at 510 eV. (The cutoffs are smooth, and the program's warnings quote their upper ends, 10% higher.) Another method may prefer another site, spin or path than r²SCAN's. DD-PBE0 is PBE0 with 1/ε∞ of exact exchange, here 0.3. A full shell with a wide gap was tested for a magnetic state only in r²SCAN. There is no spin–orbit coupling, and no thermal or zero-point term. A cell's highest filled and lowest empty Kohn–Sham levels are given where they lie at the guest, shifted for its images, which can put them outside the gap.", "cells": "The film is modelled by 6 periodic cells, with no surface, which were chosen from 32 for a low energy, a wide gap and few dangling bonds. First the learned potential PET-MAD-S 1.6 quenched 1 from the melt at a median rate of about 60 K/ps, with springs to keep hot anions from pairing; learned NEP potentials quenched 5 from the melt at a median rate of about 4 K/ps and a chosen density, with springs against gas molecules, and the learned PET-MAD-S 1.6 annealed those. r²SCAN, in an earlier build of our DFT code, then aged each by keeping whichever of over 100 local disturbances lowered it, and r²SCAN+rVV10 relaxed it to zero stress. This record uses 3 of them.", "check_against_measurements": "This film and charge haven't been checked. In the method's main check, which it missed, singly charged ions' barriers in SiO₂ and As₂Se₃ were about a quarter too low. Six looser comparisons were from 56% too low to 31% too high, and four disputed or doubtful measurements were missed by factors of 2 to 9.", "known_errors": "Cells' barriers scatter by a median 21% of their mean. A missed chain leaves a barrier too high, and a missed site too low. Searched twice as hard from another seed, 11 barriers under 2.8 eV moved by a mean of 7% (37% at worst). Higher ones are usually too high: 11 moved by a mean of 12% (39% at worst), mostly downwards. The RPA, at r²SCAN's structures, differed from 113 full shells' barriers by a mean of 4%, and VASP's r²SCAN from 14 barriers by 1%. In cells four times as large, 9 barriers at charge +1 moved by a mean of 1.4%, and 3 other saddles weren't found again. Real films have rarer and deeper traps, and other defects, than a few small cells do.", "film_alone": {"atoms_in_a_cell": {"N": 44, "O": 22, "Si": 44}, "density_g_per_cm3": 2.84, "r²SCAN_permittivity_at_Γ_as_a_median_of_three_cells": {"static": 6.3, "optical": 3.3}, "gap_at_Γ_eV": {"r²SCAN": 3.74, "r²SCAN+rVV10": 3.68, "PBEsol": 3.19, "HSE06": 4.68, "DD-PBE0": 5.89}, "flaws_summed_over_these_cells": {"O with 3 bonds": 1, "Si with 5 bonds": 1, "N with 4 bonds": 1, "N with 2 bonds": 1}}, "definitions": "A cell's barrier is the highest top on the lowest chain of hops found that takes the guest from its lowest site to a site at least 10 Å away, and counts from the lowest site. The search, in r²SCAN, pulled the guest from the low sites in many directions, ran elastic bands between some of them, converged the saddles that mattered, and relaxed to both sides of each. The other methods were run only at the first site and r²SCAN's one or two highest tops, so they can miss their own highest. It's that atom's own barrier, with no field and no other defect. The charge is the whole cell's, and the barrier has no correction for its images. The film's strain energy is that of its atoms as they stand, with the guest taken away, over the untouched film. Its lasting change compares the last site with the first, each emptied and relaxed. Two of the film's atoms count as bonded up to 0.33 Å over their covalent radii's sum, unless both are Si, Ge, B or P and they share two or more N, O or C neighbours. A bond is listed as broken or made only if their distance also changes by over 0.5 Å, and a metal's contacts with metals, Si or Ge aren't listed.", "this_charge's_mean_energy_over_the_stablest_at_mid-gap_eV": {"r²SCAN": 0.0, "HSE06": 0.0}, "mean_barrier_eV": {"r²SCAN": 4.44, "r²SCAN+rVV10": 4.46, "PBEsol": 4.08, "HSE06": 4.4, "DD-PBE0": 4.43}, "methods_spread_percent_of_r²SCAN's": 9, "methods_agree_on_the_cells'_order": false, "rates": {"about": "log₁₀ of the rate a second of such a move, from each method's mean barrier, with an assumed prefactor of 10¹³ a second, no field, and the film and the charge unchanged. An error of 0.2 eV is 1.5 powers of ten at 400 °C.", "100 °C": {"r²SCAN": -47.0, "r²SCAN+rVV10": -47.2, "PBEsol": -42.1, "HSE06": -46.4, "DD-PBE0": -46.8, "r²SCAN's_slowest_and_fastest_cells": [-54.0, -36.2]}, "400 °C": {"r²SCAN": -20.2, "r²SCAN+rVV10": -20.4, "PBEsol": -17.5, "HSE06": -19.9, "DD-PBE0": -20.2, "r²SCAN's_slowest_and_fastest_cells": [-24.1, -14.3]}}, "by_cell": {"cell 1": {"search": "3 paths that a learned potential proposed, 281 pulls and 16 bands met 60 sites and 18 converged saddles, in 8,963 force calls, of which the last 4,852 gained little or nothing.", "barrier_eV": {"r²SCAN": 3.64, "r²SCAN+rVV10": 3.63, "PBEsol": 2.99, "HSE06": 3.6, "DD-PBE0": 3.69}, "r²SCAN": {"lowest_site": {"film's_bonds_changed": "none", "neighbours_Å": "O 2.17, O 2.40", "guest's_Bader_charge_e": 0.96, "cell's_moment_μB": 0, "lowest_empty_level": {"over_the_film's_valence_edge_eV": 3.89, "share_on_the_guest": 0.46}, "film's_strain_energy_eV": 2.75, "atoms_within_3.6_Å_of_the_guest_xyz": "O -1.55 1.38 0.66; O 0.06 2.07 -1.22; Si -0.25 1.67 2.01; O 0.66 -2.44 -1.70; Si 0.81 2.94 0.00; N 2.32 2.17 0.17; N -3.11 -0.69 0.73; Si -3.11 1.00 0.70; O -0.82 -2.72 1.78; N -2.71 -0.62 -2.06; N -2.09 -2.81 -0.71"}, "highest_top": {"distance_from_the_lowest_site_Å": 7.6, "film's_bonds_changed_since_then": {"made": {"Si–O": 1}}, "neighbours_Å": "N 2.37, N 2.44, O 2.56, Si 2.73, Si 2.98", "guest's_Bader_charge_e": 0.47, "cell's_moment_μB": 0, "highest_filled_level": {"over_the_film's_valence_edge_eV": 1.75, "share_on_the_guest": 0.37}, "lowest_empty_level": {"over_the_film's_valence_edge_eV": 3.15, "share_on_the_guest": 0.3}, "film's_strain_energy_eV": 4.0, "atoms_within_3.6_Å_of_the_guest_xyz": "N -2.28 -0.36 0.55; N -1.18 -0.68 -2.03; O 1.52 -0.24 -2.04; Si -2.10 -1.59 -0.73; Si 1.85 1.11 1.68; O 2.68 -0.16 0.67; Si 2.52 -0.98 -0.90; Si 0.40 -2.95 0.03; N 0.47 2.25 2.01; O -1.29 -2.81 -0.08; Si 0.41 -1.00 -3.03; N 1.90 -2.57 -0.94; Si -3.18 1.13 0.15; Si -0.08 1.16 3.20; Si -2.41 -0.82 2.27; Si -1.99 0.82 -2.65; N 1.30 0.17 3.15; N -1.69 0.57 3.01"}, "hops": [{"top_eV": 1.86, "neighbours_at_the_top_Å": "O 2.38, O 2.40, O 2.40", "next_site_eV": 1.59, "neighbours_there_Å": "O 2.27, O 2.34, Si 2.85", "guest_moves_Å": 2.3, "film's_largest_move_Å": 0.5}, {"top_eV": 3.38, "neighbours_at_the_top_Å": "N 2.17, Si 2.43, N 2.50, O 2.51", "next_site_eV": 0.45, "neighbours_there_Å": "N 2.08, Si 2.55", "guest_moves_Å": 3.9, "film's_largest_move_Å": 1.2}, {"top_eV": 3.05, "neighbours_at_the_top_Å": "N 2.06, O 2.50, Si 2.64", "next_site_eV": 2.34, "neighbours_there_Å": "N 2.07, O 2.22, Si 2.68, Si 2.92", "guest_moves_Å": 1.3, "film's_largest_move_Å": 2.1}, {"top_eV": 3.64, "neighbours_at_the_top_Å": "N 2.37, N 2.44, O 2.56, Si 2.73, Si 2.98", "next_site_eV": 0.62, "neighbours_there_Å": "N 2.21, Si 2.61", "guest_moves_Å": 3.5, "film's_largest_move_Å": 0.9}, {"top_eV": 2.4, "neighbours_at_the_top_Å": "O 2.39, O 2.53, N 2.63", "next_site_eV": 0.0, "neighbours_there_Å": "O 2.17, O 2.40", "guest_moves_Å": 4.8, "film's_largest_move_Å": 1.2, "lesser_sites_passed": 1}], "film's_bonds_changed_at_the_end": "none", "lasting_change_in_the_film_eV": 0.0}}, "cell 2": {"search": "8 paths that a learned potential proposed, 900 pulls (363 of them drawing together atoms of the film that had lost a bond) and 18 bands met 251 sites and 82 converged saddles, in 30,849 force calls, of which the last 7,637 gained little or nothing.", "barrier_eV": {"r²SCAN+rVV10": 5.03, "PBEsol": 4.6, "HSE06": 4.75, "DD-PBE0": 4.72}, "r²SCAN": {"lowest_site": {"film's_bonds_changed": {"broken": {"Si–N": 4, "Si–O": 4}, "made": {"Si–N": 2, "Si–O": 3, "Si–Si": 1}}, "neighbours_Å": "N 2.16, N 2.19, N 2.67", "cell's_moment_μB": 0, "highest_filled_level": {"over_the_film's_valence_edge_eV": 0.06, "share_on_the_guest": 0.27}, "film's_strain_energy_eV": 4.52, "atoms_within_3.6_Å_of_the_guest_xyz": "N 1.76 -1.21 0.30; N 0.41 -0.03 -2.16; N 2.26 1.22 -0.76; O -0.04 -2.16 2.02; O 1.44 2.23 1.40; N -1.92 2.26 0.51; Si 3.03 -0.19 -0.07; Si 1.60 -2.03 1.74; Si 0.36 -1.63 -2.65; O 0.07 -2.79 -1.49; Si 1.80 0.94 -2.43; N -3.26 -0.18 -0.53; O -0.81 2.73 -2.07"}, "highest_top": {"distance_from_the_lowest_site_Å": 7.1, "film's_bonds_changed_since_then": {"broken": {"Si–N": 4, "Si–O": 1, "Si–Si": 1}, "made": {"Si–N": 5, "Si–O": 2}}, "neighbours_Å": "N 2.13, Si 2.37, Si 2.38, N 2.50", "guest's_Bader_charge_e": 0.35, "cell's_moment_μB": 0, "highest_filled_level": {"over_the_film's_valence_edge_eV": 0.65, "share_on_the_guest": 0.24}, "lowest_empty_level": {"over_the_film's_valence_edge_eV": 2.6, "share_on_the_guest": 0.43}, "film's_strain_energy_eV": 4.95, "atoms_within_3.6_Å_of_the_guest_xyz": "N 0.21 0.88 -1.93; Si 1.53 0.29 1.79; Si -2.24 -0.51 -0.61; N -1.91 1.55 -0.42; O -1.81 -1.97 0.04; Si -0.65 2.38 -1.35; N 0.89 -1.09 2.72; N 2.78 -0.73 1.19; Si 1.66 0.20 -2.67; Si -0.88 -0.12 -3.06; N 0.44 3.18 -0.30; N -2.27 -0.83 -2.29; N 2.91 -0.60 -1.69; N 1.86 1.93 2.12"}, "hops": [{"top_eV": 3.23, "neighbours_at_the_top_Å": "N 2.38, N 2.65, Si 2.74", "next_site_eV": 1.86, "neighbours_there_Å": "O 2.45, N 2.66, Si 2.67, Si 3.04", "guest_moves_Å": 0.8, "film's_largest_move_Å": 1.1, "lesser_sites_passed": 2}, {"top_eV": 3.59, "neighbours_at_the_top_Å": "O 2.50, Si 2.77", "next_site_eV": 1.54, "neighbours_there_Å": "O 2.23, Si 2.75", "guest_moves_Å": 0.8, "film's_largest_move_Å": 3.0, "lesser_sites_passed": 2}, {"top_eV": 4.58, "top_is": "the highest point of a pull or a band, as no saddle converged", "neighbours_at_the_top_Å": "N 2.37, Si 2.41, O 2.52, Si 2.63", "next_site_eV": 2.27, "neighbours_there_Å": "N 2.18, O 2.46, Si 2.49, N 2.68", "guest_moves_Å": 5.4, "film's_largest_move_Å": 1.9, "lesser_sites_passed": 8}, {"top_eV": 4.1, "neighbours_at_the_top_Å": "N 2.30, O 2.41, O 2.43, Si 2.54", "next_site_eV": 2.68, "neighbours_there_Å": "N 2.34, O 2.38, O 2.52, Si 2.55", "guest_moves_Å": 0.7, "film's_largest_move_Å": 1.3}, {"neighbours_at_the_top_Å": "N 2.13, Si 2.37, Si 2.38, N 2.50", "next_site_eV": 1.67, "neighbours_there_Å": "O 2.45, N 2.56, Si 2.60, N 2.64", "guest_moves_Å": 3.5, "film's_largest_move_Å": 0.3, "lesser_sites_passed": 1}, {"top_eV": 4.82, "neighbours_at_the_top_Å": "O 2.27, N 2.42, O 2.52, N 2.66", "next_site_eV": 3.15, "neighbours_there_Å": "O 2.24, O 2.36, O 2.54, O 2.57", "guest_moves_Å": 5.5, "film's_largest_move_Å": 0.2, "lesser_sites_passed": 1}], "film's_bonds_changed_at_the_end": {"broken": {"Si–N": 4, "Si–O": 1, "Si–Si": 1}, "made": {"Si–N": 5, "Si–O": 2}}, "lasting_change_in_the_film_eV": -2.72}}, "cell 3": {"search": "5 paths that a learned potential proposed, 666 pulls (261 of them drawing together atoms of the film that had lost a bond) and 17 bands met 194 sites and 57 converged saddles, in 21,878 force calls, of which the last 7,531 gained little or nothing.", "barrier_eV": {"r²SCAN": 4.73, "r²SCAN+rVV10": 4.71, "PBEsol": 4.64, "HSE06": 4.86, "DD-PBE0": 4.87}, "r²SCAN": {"lowest_site": {"film's_bonds_changed": {"broken": {"Si–N": 3, "Si–O": 1}, "made": {"Si–N": 2, "Si–O": 1, "Si–Si": 1}}, "neighbours_Å": "N 2.22, N 2.24, N 2.33", "cell's_moment_μB": 0, "highest_filled_level": {"over_the_film's_valence_edge_eV": -0.27, "share_on_the_guest": 0.37}, "film's_strain_energy_eV": 5.19, "atoms_within_3.6_Å_of_the_guest_xyz": "N -1.08 1.03 -1.64; N 1.16 1.92 0.04; N 1.52 -0.90 -1.51; N -2.64 0.56 0.46; N -0.62 0.88 2.55; Si -2.22 1.77 -0.71; Si 1.03 0.13 -3.00; Si -2.26 0.81 2.11; Si 3.07 -0.89 -0.64; Si 0.28 3.28 0.53; N 0.87 -1.62 2.85; Si 2.82 1.87 0.37; N -1.42 3.11 0.17; Si 0.94 -2.27 -2.41; O 1.43 -3.17 0.31; Si -0.44 1.89 -2.93; Si 1.82 -2.52 1.73; N 3.08 -1.44 1.08"}, "highest_top": {"distance_from_the_lowest_site_Å": 4.9, "film's_bonds_changed_since_then": {"broken": {"Si–N": 2, "Si–O": 1}, "made": {"Si–N": 2}}, "neighbours_Å": "N 2.01, O 2.06, Si 2.48, N 2.51", "guest's_Bader_charge_e": 1.23, "cell's_moment_μB": 0.0, "guest's_Hirshfeld_moment_μB": 0.33, "highest_filled_level": {"over_the_film's_valence_edge_eV": 0.91, "share_on_the_guest": 0.28}, "lowest_empty_level": {"over_the_film's_valence_edge_eV": 1.71, "share_on_the_guest": 0.07}, "film's_strain_energy_eV": 6.8, "atoms_within_3.6_Å_of_the_guest_xyz": "N -0.54 1.20 1.52; O -0.88 -0.95 -1.61; Si -0.30 1.92 -1.54; N -0.40 -2.35 0.78; Si -0.68 -2.38 -0.96; Si 0.99 1.80 1.91; N 2.42 1.51 0.78; N -2.73 -1.10 0.75; Si -1.75 -1.82 1.86; N 1.31 1.95 -2.09; Si -1.66 0.97 2.80; O -0.33 3.30 -0.74; N -1.19 -0.71 3.13; N -1.40 1.52 -2.73; O 0.69 -3.02 -1.51; Si 2.60 2.17 -0.95"}, "hops": [{"top_eV": 2.25, "top_is": "the highest point of a pull or a band, as no saddle converged", "neighbours_at_the_top_Å": "N 2.23, N 2.25, N 2.66", "next_site_eV": 1.23, "neighbours_there_Å": "N 2.15, N 2.33", "guest_moves_Å": 2.6, "film's_largest_move_Å": 1.5, "lesser_sites_passed": 1}, {"top_eV": 2.95, "neighbours_at_the_top_Å": "N 2.09, N 2.19, Si 2.43, O 2.60", "next_site_eV": 1.76, "neighbours_there_Å": "N 2.37, N 2.49, O 2.54, Si 2.55, O 2.65", "guest_moves_Å": 4.3, "film's_largest_move_Å": 0.5}, {"top_eV": 3.89, "top_is": "the highest point of a pull or a band, as no saddle converged", "neighbours_at_the_top_Å": "N 2.16, O 2.58, Si 2.60, Si 2.62", "next_site_eV": 1.35, "neighbours_there_Å": "N 2.12, N 2.13, Si 2.44, Si 2.60, N 2.67, Si 2.81", "guest_moves_Å": 2.7, "film's_largest_move_Å": 1.2, "lesser_sites_passed": 1}, {"top_eV": 4.73, "neighbours_at_the_top_Å": "N 2.01, O 2.06, Si 2.48, N 2.51", "next_site_eV": 1.95, "neighbours_there_Å": "O 2.15, N 2.17, O 2.56, N 2.57", "guest_moves_Å": 3.9, "film's_largest_move_Å": 1.6, "lesser_sites_passed": 1}, {"top_eV": 3.34, "neighbours_at_the_top_Å": "O 2.28, O 2.40, O 2.42, N 2.54, O 2.56", "next_site_eV": 1.14, "neighbours_there_Å": "N 2.18, O 2.20, O 2.43, O 2.44", "guest_moves_Å": 6.2, "film's_largest_move_Å": 0.4, "lesser_sites_passed": 4}, {"top_eV": 3.04, "neighbours_at_the_top_Å": "O 1.95, N 1.98, N 2.11, Si 2.43", "next_site_eV": 2.48, "neighbours_there_Å": "O 1.92, N 1.98, N 2.03, Si 2.42", "guest_moves_Å": 2.2, "film's_largest_move_Å": 0.9}], "film's_bonds_changed_at_the_end": {"broken": {"Si–N": 3, "Si–O": 1}, "made": {"Si–N": 3, "Si–Si": 1}}, "lasting_change_in_the_film_eV": -0.65}}}, "doubts": ["Some of these results are doubtful; see the notes after them."], "notes_on_the_results": {"doubts": ["At the lowest site in cell 2, the guest binds to or undoes a flaw of the cell's own (O with 3 bonds, Si with 5 bonds), which may hold some of the charge, and may be rarer in a real film.", "At the highest top in cell 3, the state in r²SCAN, r²SCAN+rVV10, PBEsol, HSE06 and DD-PBE0 has opposite spins on different atoms, but the structure was found without spin.", "At the lowest site in cell 3, the guest binds to or undoes a flaw of the cell's own (N with 2 bonds), which may hold some of the charge, and may be rarer in a real film."]}, "run_times": ["further relaxations at one charge, in r²SCAN at the searches' cutoff, in our DFT code, 3 runs (111 atoms): 594 to 1,313 s each on 8 vCPUs (AMD EPYC, Intel Xeon).", "a stretch of the search for hops, in r²SCAN at the searches' cutoff, in our DFT code, 14 runs (111 atoms): 532 to 7,590 s each on 16 vCPUs (AMD EPYC, AMD EPYC 9755, Intel Xeon, Intel Xeon 6975P-C).", "searches for saddles and their ends with a learned potential, and not DFT, 6 runs (111 atoms): 85 to 234 s each on one shared H100.", "saddles from proposed paths, in r²SCAN at the searches' cutoff, in our DFT code, 3 runs (111 atoms): 811 to 10,434 s each on 8 vCPUs (AMD EPYC, Intel Xeon).", "bands that could complete a lower chain, in r²SCAN at the searches' cutoff, in our DFT code, 3 runs (111 atoms): 47 to 52 s each on one H100.", "single points in r²SCAN, with the search for lower states, in our DFT code, 11 runs (110 to 111 atoms): 54 to 835 s each on 8 vCPUs (AMD EPYC, AMD EPYC 9755, Intel Xeon 6975P-C).", "single points in r²SCAN, then r²SCAN+rVV10, then PBEsol, with the search for lower states, in our DFT code, 7 runs (111 atoms): 114 to 1,341 s each on 8 vCPUs (AMD EPYC 9755, Intel Xeon).", "single points in HSE06, then DD-PBE0, with the search for lower states, in our DFT code, 7 runs (111 atoms): 25 to 49 s each on one H100.", "relaxations of the film with the guest taken out, in r²SCAN at the searches' cutoff, in our DFT code, 3 runs (110 atoms): 172 to 570 s each on 4 vCPUs (AMD EPYC 9755, Intel Xeon)."]}